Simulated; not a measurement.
{"material": "P6/mmm ScB₂(0001) on Fm-3m Co₂MnGe(111)", "family": "joints between two conductors", "design": {"substrate": "Co2MnGe", "film": "ScB2", "fit": 1}, "method": "Our DFT code. r²SCAN+rVV10 with PAW at 480 eV and a dipole correction, on two stoichiometric slabs that meet at one interface, in vacuum. Each slab is about 12 Å thick. The learned potential PET-MAD, with D3, thins the strained film, relaxes each slab's far face, and searches the placings of a few stored endings. It moves a magnetic metal, and some other magnets, only as a whole, and those thin as a usual metal does. For up to three pairs of endings, DFT then relaxes up to 6 Å on each side of the interface, with the rest of the film rigid, and the same atoms of each slab alone. The values are those of the pair with the highest work of separation less the cost of its two cuts, which is the potential's less what the bare slabs gain in DFT. The crystals were relaxed once beforehand in VASP's r²SCAN+rVV10, and PET-MAD ranked their faces.", "check_against_measurements": {"summary": "The works were compared with published values for 30 pairs. The 6 pairs of solid elements, whose values rest on estimated surface energies, were 0.27 J/m² off (root mean square), but the 24 of a metal on a carbide, nitride or boride, mostly measured as liquid drops and then raised by 28% (the median by which the solid metals' calculated surface energies exceed their liquids' measured surface tensions), were 1.3 J/m² too high on average, and their differences hardly beat predicting none (1.15 against 1.26 J/m²). The work functions of 41 faces, nearly all of elements, were 0.31 eV off, and 0.11 eV too low on average. Works between other compounds, and the distance, are unchecked. About a fifth of the library was added after this comparison: most of its magnets, ordered alloys and semimetals, every crystal of over 24 atoms, and those with Pr, Nd or a noble gas.", "properties": {"work of separation": {"bar": "missed, with an error in a change of 1.18 J/m², against a bar of 0.45 and 1.44 for predicting no change", "least_change_taken_as_resolved": "1.45 J/m²"}, "contact potential": {"bar": "missed, with an error in a change of 0.41 eV, against a bar of 0.30 and 0.82 for predicting no change", "least_change_taken_as_resolved": "0.45 eV"}}}, "no_result": "The electrons did not reach self-consistency.", "run_times": ["structure search with the learned potential PET-MAD and D3 (148 atoms): 213 s on 16 vCPUs (AMD EPYC).", "r²SCAN+rVV10 relaxation of a slab in our DFT code, with no result, 2 runs: 8,463 to 16,132 s each on 16 vCPUs (AMD EPYC, Intel Xeon).", "r²SCAN+rVV10 relaxation of a slab in our DFT code, 3 runs (64 to 84 atoms): 64 to 111 s each on 16 vCPUs (AMD EPYC, Intel Xeon).", "r²SCAN+rVV10 single point of a slab in our DFT code, 3 runs (64 to 84 atoms): 37 to 175 s each on 16 vCPUs (Intel Xeon)."]}